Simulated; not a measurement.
{"formula": "Cu7Ag", "space_group": "P4/mmm", "property": "surface energy and work function", "of": {"face": "(1 0 0)", "terminations": ["Cu3Ag, with 4 Cu at 1.32 Å beneath it as cut", "4 Cu, with Cu3Ag at 1.32 Å beneath it as cut"]}, "method": {"name": "r²SCAN on a slab", "program": "dft", "known_error": "In our r²SCAN tests, work functions were 0.2 eV too low on average and up to 0.7 (37 faces of 16 crystals), and five elements' mean surface energies within 21% of measurement; compounds' are untested."}, "notes": ["The surface stress is rough: in our test on one face of a metal, it went from 0.8 to 1.9 N/m with the mesh and the thickness.", "The cut breaks 51.3 Cu–Cu (2.50 to 2.64 Å), 10.8 Cu–Ag (2.74 Å) and 2.7 Ag–Ag (2.64 Å) bonds per nm², for the two new faces together.", "The slab's two sides differ, so its energy and stress are their means, and any pair of numbers is in the order of the terminations.", "The slab is bare and stoichiometric. A learned potential (PET-OMat) chose its cut and starting positions, from which r²SCAN relaxed it, with its middle held. A reconstruction may have been missed, and no other thickness was tried."], "values": {"mean_surface_energy_J_per_m2": 1.66, "work_function_eV": [4.37, 4.4], "mean_tensile_surface_stress_averaged_over_directions_N_per_m": 1.4, "outer_atoms_move_out_from_slab_middle_A": [{"Cu": -0.13, "Ag": 0.11}, {"Cu": -0.12}]}, "structure": {"cell": {"a": 2.639, "c": 14.022}, "sites": [["Cu", "1a", 0, 0, 0], ["Cu", "2g", 0, 0, 0.238], ["Cu", "2h", 0.5, 0.5, 0.119], ["Cu", "2h", 0.5, 0.5, 0.3568], ["Ag", "1b", 0, 0, 0.5]], "relaxed_in": "r²SCAN", "starting_structure": "a calculated one from the Open Quantum Materials Database", "slab": {"atoms": 32, "thickness_A": 10.6, "surface_cell": {"a": 2.64, "b": 14.02, "gamma": 90.0}}}, "ground_state": {"method": "r²SCAN", "program": "dft", "energy_above_hull_meV_per_atom": 50, "magnetic_order": "none"}, "notes_on_the_results": {"notes": ["Another cut of this face gives 1.64 J/m²."]}, "run_times": {"this_property": ["The learned potential PET-OMat, first guess at the structure, which DFT may not use (8 atoms): 9 s on 4 vCPUs (AMD EPYC).", "The learned potential PET-OMat, screening and relaxations of candidate slabs, 3 runs (at most 112 atoms): from 41 s (1 face) to 2.7 min (15 faces) on 16 vCPUs, summing to 4.4 min.", "r²SCAN relaxation in a fixed cell (8 atoms, 196 k-points, cell with vacuum, 4 steps): 23 s on 4 vCPUs (AMD EPYC).", "r²SCAN relaxation in a fixed cell, 4 runs (cell with vacuum, 4 steps): from 37 s (32 atoms, 42 k-points) to 2.0 min (64 atoms, 28 k-points) on 16 vCPUs (AMD EPYC), summing to 4.3 min.", "r²SCAN single point, 4 runs (8 atoms): from 22 s (441 k-points, cell with vacuum) to 76 s (2,100 k-points) on 4 vCPUs (AMD EPYC), summing to 2.8 min.", "r²SCAN single point, 5 runs: from 49 s (32 atoms, 84 k-points, cell with vacuum) to 2.0 min (64 atoms, 42 k-points, cell with vacuum) on 16 vCPUs, summing to 6.0 min.", "Together these used 4.1 vCPU-hours.", "These runs were for 5 cuts of its faces together."]}}